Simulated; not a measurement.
{"formula": "TiO2", "space_group": "P4_2/mnm", "property": "relaxed structure and ground state", "method": {"name": "LAK", "program": "VASP 6.6.1", "in_general": "The crystal is relaxed with density functional theory in VASP, a plane-wave PAW code, using LAK, a meta-GGA functional, with spin. DFT starts from a learned potential's guess (PET-MAD or PET-OMat) where that lies near the starting structure, and from the starting structure too where the guess goes far. A few collinear magnetic orders are tried wherever a moment survives, and the relaxation keeps the starting symmetry unless such an order lowers it. All this is at 0 K, for perfectly ordered crystals, without zero-point energy, spin–orbit coupling, a Hubbard U or long-range dispersion forces. VASP gives the energies, forces and stresses, and our own optimiser moves the atoms and the cell, with the stress corrected for the finite cutoff."}, "values": {"volume_Å3_per_atom": 10.61, "density_g_per_cm3": 4.17, "formation_energy_eV_per_atom": -3.352, "band_gap_eV": 2.28, "least_direct_gap_eV": 2.28, "magnetic_order": "none"}, "structure": {"cell": {"a": 4.626, "c": 2.976}, "sites": [["Ti", "2a", 0, 0, 0], ["O", "4f", 0.3052, 0.3052, 0]], "relaxed_in": "LAK", "starting_structure": "a measured one from the Crystallography Open Database", "before_relaxation": {"space_group": "P4_2/mnm", "cell": {"a": 4.592, "c": 2.957}, "sites": [["Ti", "2a", 0, 0, 0], ["O", "4f", 0.305, 0.305, 0]]}}, "measured": ["Measured at 300 K: a = 4.592 Å and c = 2.957 Å (Swope et al., American Mineralogist 80, 448, 1995; COD 9001681). The relaxed volume is 2.1% larger. In the measured cell, the relaxed fractional coordinates put every atom within 0.01 Å of its measured place."], "notes_on_the_results": {"notes": ["Relaxed TiO₂: space group P4_2/mnm, 6 atoms in the primitive cell, 10.61 Å³ per atom, 4.17 g/cm³", "Neighbours: Ti has 6 O (4 at 1.96 and 2 at 2.00 Å) [TiO₆ octahedron, angles 81 to 99°]. O has 3 Ti (2 at 1.96 and 1 at 2.00 Å). The shortest Ti–Ti distance is 2.98 Å.", "Formation energy: −3.352 eV per atom, from ω-Ti (space group P6/mmm, ferrimagnetic in LAK, unlike the real metal; LAK puts this form 16 meV per atom lower than hcp Ti) and O₂ molecules.", "Magnetism: no moments survive from a start with parallel spins.", "Band gap (LAK): 2.28 eV, direct, at Γ."]}, "run_times": {"this_calculation": ["VASP, LAK single point, 2 runs (6 atoms): 79 s (300 k-points) and 1.9 min (72 k-points, spin-polarised, light settings) on 4 vCPUs (AMD EPYC).", "The learned potential PET-OMat, finite-difference Hessian to precondition DFT's relaxation (6 atoms): 11 s on 4 vCPUs (AMD EPYC).", "VASP, LAK relaxation (6 atoms, 72 k-points, 3 steps): 2.9 min on 4 vCPUs (AMD EPYC).", "VASP, LAK single point with band energies (6 atoms, 128 k-points, bands at 135 k-points): 4.3 min on 4 vCPUs (AMD EPYC).", "Together these used 42 vCPU-minutes."]}}